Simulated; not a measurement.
{"formula": "SrGeN2", "space_group": "I-42d", "property": "spin–orbit splittings at the band edges", "method": {"name": "r²SCAN with spin–orbit coupling", "program": "dft", "known_error": "In our tests on 11 semiconductors with no atom heavier than tellurium, r²SCAN's split-off energies were typically 5% under the measured ones (in Carrier and Wei, arXiv:cond-mat/0403409), while its gaps are usually too narrow, and its spin splittings have had only one test against measurement (Sakano et al., arXiv:1205.3005)."}, "notes": ["The bands, and so the gap, were made self-consistent with spin–orbit coupling, with no atom moved.", "The remaining notes are on the crystal's structure and ground state.", "The gap in r²SCAN is typically 20 to 30% too narrow, by our tests."], "values": {"r²SCAN_gap_without_the_coupling_eV": 3.23, "r²SCAN_gap_with_the_coupling_eV": 3.23, "valence_top_at": "Γ", "conduction_bottom_at": "Γ", "valence_spin_splitting_meV": 0, "valence_spin_splitting_coefficient_α_eV_Å": "under 0.05", "conduction_spin_splitting_meV": 0, "conduction_spin_splitting_coefficient_α_eV_Å": "under 0.05"}, "structure": {"cell": {"a": 5.646, "c": 7.19}, "sites": [["Sr", "4a", 0, 0, 0], ["Ge", "4b", 0, 0, 0.5], ["N", "8d", 0.3499, 0.25, 0.125]], "relaxed_in": "r²SCAN", "starting_structure": "a calculated one from the Open Quantum Materials Database"}, "ground_state": {"method": "r²SCAN", "program": "dft", "energy_above_hull_meV_per_atom": 23, "magnetic_order": "none"}, "notes_on_the_results": {"notes": ["Without the coupling, neither edge is a threefold level that lies clear of the other bands, so no split-off energy is given.", "Spins at the valence edge: the band's two branches lie within 1 meV of each other. Near Γ they have no splitting that is linear in k, or one with a coefficient under 0.05 eV Å. The fit gives about 0.009, which is too small to be resolved here.", "Spins at the conduction edge: the band's two branches lie within 1 meV of each other. Near Γ they have no splitting that is linear in k, or one with a coefficient under 0.05 eV Å.", "The remaining notes are on the crystal's structure and ground state.", "The crystal lies 23 meV per atom above another structure of this formula, one from Alexandria in space group C2/c."]}, "run_times": {"this_property": ["r²SCAN+SOC single point with band energies (8 atoms, 72 k-points, with a search for the band edges over many further k-points): 14 s on 16 vCPUs (AMD EPYC)."]}}